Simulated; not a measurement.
{"material": "amorphous SiO₂/largely crystalline HfO₂ with an oxide layer of 50% Yb and 50% Zr, at 3.6×10¹⁴ cations/cm²", "family": "thinner and thicker dipole layers between amorphous silica and largely crystalline hafnia", "design": {"dopant": "Zr", "codopant": "Yb", "share": 50, "cations": 4}, "added_cations_1e14_per_cm2": {"Yb": 1.81, "Zr": 1.81}, "method": "Learned potentials made this structure. NEP89 quenched the two films, and PET-MAD relaxed them, and then, with every mass set to 25 u, melted the middle of the stack at 5000 K, held it at 3200 K for 4.5 ps, cooled it to 1400 K in 9 ps and then to 100 K, and relaxed it. r²SCAN in VASP at 420 eV (PAW, Γ point, dipole correction) then relaxed it for up to 12 steps, towards 0.12 eV/Å. Atoms tagged 0 stayed where the potentials put them, and those tagged 2 moved as one body. A threshold shift is the vacuum step of a blank, which is the same stack with a layer of HfO₂, less this stack's. The learned potential is poor for open 4f shells, so it melted Lu in place of Yb, and only the DFT relaxation tells the two apart. There Yb is trivalent, with its 4f electrons held in the core, so their levels are left out of the gap. Our DFT code has no PAW file of Eu, Gd or Yb with 4f in the core, so VASP calculated these cells. The undoped ones are our DFT code's. The blank's layer has as many cations as this one. What HSE06 adds to the blank is taken from a blank with eight. No cell was tested for whether bonds still join the silica to the hafnia.", "check_against_measurements": "At this dose the method failed its check. With La, Al and Y, mean shifts from the blank were 0.165 V off, where predicting no shift gives 0.166, though the three came out in the measured order. From the stack with no layer, which wasn't the check's zero, they were 0.05 V off. The measured values were interpolated or scaled from other doses, and the other elements and quantities are unchecked at this one. No measured shift was compared for Yb. No measured shift was compared for Zr.", "limits": "There is no silicon channel, gate metal or fixed charge, and the layer was put at the interface by hand. The potentials have no explicit long-range electrostatics. PET-MAD's energies favour large dipoles more than r²SCAN's do, so it probably exaggerates differences between layers. The slab's free faces can set its gap. The melt's height is fixed by an assumed volume for each oxide, which the added thickness mostly repeats.", "note": "This is one small glass. Its step scatters from glass to glass by 0.6 to 1.2 V, depending on the layer, so only the mean of many is a prediction. A state's shares are of its weight inside VASP's PAW spheres, and another division would give other shares.", "zero_of_the_shifts": "The blank only adds HfO₂ to HfO₂, which should shift nothing, yet its vacuum step lies 0.21 ± 0.05 V from that of the stack with no layer, for an unknown cause. So the zero of these shifts is unsure by about that much, and those from the blank were mostly more negative than the measured ones. This layer's mean shift is negative from the blank and positive from the stack with no layer, so the calculation doesn't show which way it moves a threshold.", "threshold_shift_of_all_cells_V": {"mean": -0.121, "standard_error": 0.069, "cells": 128, "mean_from_the_stack_with_no_layer": 0.092}, "r2SCAN": {"vacuum_step_hafnia_less_silica_eV": -1.321, "slab_gap_eV": 3.915, "highest_filled_state_shares": {"O": 0.89, "Si": 0.0, "Hf": 0.05, "Yb": 0.04, "Zr": 0.02}, "lowest_empty_state_shares": {"O": 0.15, "Si": 0.0, "Hf": 0.84, "Yb": 0.0, "Zr": 0.0}, "threshold_shift_V": 0.132, "largest_force_left_eV_per_angstrom": 0.089, "dopants": {"Yb": {"effective_coordination_number": 5.39, "oxygen_bond_angstrom": 2.198, "share_of_its_oxygens_on_Si": 0.25, "share_of_its_oxygens_on_Hf": 0.83}, "Zr": {"effective_coordination_number": 5.19, "oxygen_bond_angstrom": 2.072, "share_of_its_oxygens_on_Si": 0.3, "share_of_its_oxygens_on_Hf": 0.6}}, "Si_O_Si_bridges": 43, "oxygens_on_one_Si": 10, "O_O_bonds": 0}, "structure_from_the_learned_potentials": {"cell_angstrom": [10.5, 10.5, 28.0], "elements": "O O Si O O O O O O O Si O O O Si Si O O Si Si O O Si Si O O Si O Si Si O Si Si Si Si Si O Si Si O Si O Si O O O O O Si O O O O O O Si O O O O O O O Si O O Si O O O O O O Hf Hf Hf O O O Hf O O O O O Hf O O O Hf Hf Hf O O O Hf O O O O O Hf O O O O O O O Hf O O O O Hf O Hf O O Hf Hf O O O Hf O O O O O Hf O Hf Hf Hf Hf O Hf O O O Hf O Hf Yb Zr Zr O O O O O O Yb O", "tags": "10100010110100101111011010000011100011111111101011110000100000100001011122112221211122111112122221211212212122121111121221112222222111121112222111111111111", "positions_angstrom": [[8.603, 8.854, 10.266], [10.096, 2.97, 6.324], [0.3, 0.817, 11.393], [10.276, 7.886, 8.447], [8.275, 9.634, 7.804], [0.673, 5.413, 7.566], [8.05, 3.958, 10.724], [6.567, 9.819, 5.659], [0.987, 6.33, 10.005], [1.022, 1.759, 12.504], [7.968, 6.648, 6.673], [6.906, 6.323, 13.779], [10.433, 0.871, 7.869], [6.603, 4.826, 8.665], [6.95, 7.209, 12.377], [10.237, 1.318, 6.314], [4.544, 3.832, 13.307], [8.283, 2.232, 15.06], [6.59, 0.984, 10.955], [1.924, 5.301, 10.819], [8.426, 7.992, 5.817], [5.372, 10.439, 10.641], [4.846, 3.228, 11.88], [3.906, 7.888, 8.223], [2.785, 6.155, 11.847], [9.047, 0.356, 5.69], [1.273, 0.52, 8.7], [5.052, 3.951, 6.844], [8.095, 9.594, 6.191], [8.754, 8.41, 8.756], [5.412, 4.421, 10.938], [4.62, 9.05, 11.141], [3.046, 2.868, 9.751], [2.573, 0.771, 6.16], [4.541, 2.48, 7.294], [5.128, 10.182, 6.324], [3.365, 9.104, 12.158], [9.511, 1.411, 15.727], [8.652, 9.444, 11.766], [8.207, 8.212, 12.716], [6.802, 4.912, 10.286], [5.691, 8.136, 11.995], [0.76, 3.36, 12.936], [3.504, 2.555, 11.276], [2.738, 4.453, 9.677], [2.347, 10.496, 7.595], [6.032, 2.127, 11.964], [4.578, 6.407, 8.074], [8.742, 2.765, 9.855], [9.783, 1.832, 10.646], [7.204, 6.288, 11.065], [7.426, 1.712, 9.709], [7.896, 7.128, 8.242], [5.435, 1.147, 7.006], [3.135, 2.264, 6.498], [9.962, 4.317, 7.286], [7.615, 0.156, 11.883], [4.354, 2.448, 8.901], [2.32, 7.533, 7.984], [6.473, 6.124, 6.316], [8.878, 5.3, 6.563], [1.109, 0.936, 5.479], [4.145, 8.374, 9.742], [0.96, 6.769, 8.46], [9.624, 3.639, 8.733], [4.681, 8.892, 7.21], [5.628, 5.337, 7.467], [1.82, 2.009, 9.188], [3.78, 10.468, 5.4], [10.075, 10.082, 12.173], [9.76, 3.645, 13.405], [1.022, 10.408, 10.179], [5.854, 5.411, 20.589], [7.109, 1.909, 22.17], [9.029, 5.311, 17.916], [3.529, 2.087, 18.098], [8.578, 5.413, 20.776], [5.855, 1.909, 20.588], [5.817, 0.16, 22.545], [1.733, 9.244, 18.648], [5.816, 7.166, 22.545], [4.261, 6.648, 18.841], [1.796, 3.366, 18.319], [6.176, 3.567, 15.333], [0.562, 3.661, 22.537], [9.694, 7.161, 21.064], [8.37, 5.32, 15.914], [7.244, 9.645, 18.228], [7.21, 3.945, 18.018], [0.2, 8.736, 15.136], [7.006, 2.445, 16.73], [7.112, 8.908, 22.17], [5.433, 1.256, 16.951], [3.33, 1.912, 20.785], [5.858, 8.906, 20.587], [9.692, 3.661, 21.062], [0.563, 0.16, 22.538], [0.33, 5.278, 17.097], [8.579, 8.91, 20.777], [4.364, 3.828, 18.887], [10.025, 0.112, 14.977], [4.442, 7.164, 21.075], [7.298, 6.678, 17.914], [8.259, 7.159, 22.594], [3.004, 3.661, 22.597], [1.761, 7.252, 18.74], [5.816, 3.663, 22.546], [8.778, 8.182, 16.09], [8.257, 3.661, 22.589], [1.854, 8.91, 22.17], [9.994, 10.477, 19.008], [0.562, 7.161, 22.538], [4.38, 0.455, 19.044], [2.216, 8.537, 15.185], [2.372, 5.469, 18.766], [9.674, 3.626, 18.935], [0.126, 1.88, 18.447], [0.605, 5.405, 20.581], [0.292, 2.285, 16.292], [1.856, 5.409, 22.169], [7.111, 5.411, 22.17], [9.535, 7.083, 18.94], [1.894, 0.831, 18.223], [2.872, 5.384, 16.767], [9.693, 0.162, 21.064], [3.327, 8.914, 20.785], [3.003, 0.162, 22.6], [3.328, 5.413, 20.783], [0.602, 1.909, 20.583], [8.259, 0.16, 22.592], [4.443, 0.162, 21.076], [8.794, 1.326, 17.228], [7.084, 7.022, 15.836], [8.996, 8.817, 18.094], [5.41, 9.863, 17.687], [4.444, 3.664, 21.073], [1.715, 3.854, 14.195], [1.484, 3.927, 16.179], [3.474, 9.087, 17.686], [0.604, 8.906, 20.583], [8.575, 1.91, 20.776], [1.856, 1.911, 22.169], [3.002, 7.161, 22.598], [5.785, 5.407, 18.418], [7.952, 4.228, 14.133], [4.329, 4.5, 15.108], [2.525, 7.581, 13.229], [0.54, 7.655, 13.519], [1.028, 4.215, 11.598], [5.426, 5.788, 16.411], [5.637, 8.459, 16.148], [3.724, 6.401, 14.432], [3.375, 2.924, 16.222], [3.656, 7.421, 16.369], [0.418, 8.978, 17.194]]}, "structure_after_r2SCAN": {"cell_angstrom": [10.5, 10.5, 28.0], "elements": "O O Si O O O O O O O Si O O O Si Si O O Si Si O O Si Si O O Si O Si Si O Si Si Si Si Si O Si Si O Si O Si O O O O O Si O O O O O O Si O O O O O O O Si O O Si O O O O O O Hf Hf Hf O O O Hf O O O O O Hf O O O Hf Hf Hf O O O Hf O O O O O Hf O O O O O O O Hf O O O O Hf O Hf O O Hf Hf O O O Hf O O O O O Hf O Hf Hf Hf Hf O Hf O O O Hf O Hf Yb Zr Zr O O O O O O Yb O", "tags": "10100010110100101111011010000011100011111111101011110000100000100001011122112221211122111112122221211212212122121111121221112222222111121112222111111111111", "positions_angstrom": [[8.588, 8.851, 10.265], [10.096, 2.97, 6.324], [0.325, 0.78, 11.391], [10.276, 7.886, 8.447], [8.275, 9.634, 7.804], [0.673, 5.413, 7.566], [8.052, 3.904, 10.731], [6.567, 9.819, 5.659], [0.978, 6.312, 10.002], [1.082, 1.709, 12.488], [7.968, 6.648, 6.673], [6.95, 6.207, 13.728], [10.433, 0.871, 7.869], [6.603, 4.826, 8.665], [6.983, 7.148, 12.365], [10.237, 1.318, 6.314], [4.652, 3.794, 13.233], [8.301, 2.015, 14.924], [6.635, 0.922, 10.924], [1.932, 5.286, 10.802], [8.426, 7.992, 5.817], [5.424, 10.37, 10.63], [4.88, 3.188, 11.806], [3.906, 7.888, 8.223], [2.849, 6.12, 11.794], [9.047, 0.356, 5.69], [1.273, 0.52, 8.7], [5.052, 3.951, 6.844], [8.095, 9.594, 6.191], [8.754, 8.41, 8.756], [5.425, 4.394, 10.88], [4.642, 9.0, 11.15], [3.036, 2.862, 9.737], [2.573, 0.771, 6.16], [4.541, 2.48, 7.294], [5.128, 10.182, 6.324], [3.406, 9.059, 12.19], [9.517, 1.188, 15.617], [8.672, 9.409, 11.778], [8.224, 8.169, 12.716], [6.827, 4.889, 10.272], [5.715, 8.065, 11.984], [0.861, 3.305, 12.935], [3.504, 2.54, 11.256], [2.724, 4.44, 9.644], [2.347, 10.496, 7.595], [6.062, 2.09, 11.89], [4.578, 6.407, 8.074], [8.77, 2.728, 9.848], [9.816, 1.828, 10.668], [7.251, 6.256, 11.037], [7.482, 1.645, 9.679], [7.896, 7.128, 8.242], [5.435, 1.147, 7.006], [3.135, 2.264, 6.498], [9.962, 4.317, 7.286], [7.648, 0.137, 11.906], [4.354, 2.448, 8.901], [2.32, 7.533, 7.984], [6.473, 6.124, 6.316], [8.878, 5.3, 6.563], [1.109, 0.936, 5.479], [4.143, 8.362, 9.743], [0.96, 6.769, 8.46], [9.624, 3.639, 8.733], [4.681, 8.892, 7.21], [5.628, 5.337, 7.467], [1.809, 2.006, 9.182], [3.78, 10.468, 5.4], [10.1, 10.042, 12.161], [9.889, 3.579, 13.508], [1.035, 10.385, 10.166], [5.884, 5.143, 20.461], [7.139, 1.641, 22.042], [9.03, 5.048, 17.829], [3.537, 1.822, 17.995], [8.608, 5.145, 20.648], [5.885, 1.642, 20.46], [5.847, -0.108, 22.417], [1.788, 8.985, 18.541], [5.846, 6.898, 22.417], [4.284, 6.382, 18.743], [1.802, 3.113, 18.219], [6.182, 3.347, 15.252], [0.592, 3.394, 22.409], [9.724, 6.894, 20.935], [8.338, 5.066, 15.84], [7.271, 9.414, 18.08], [7.218, 3.679, 17.927], [0.179, 8.484, 15.104], [7.015, 2.214, 16.603], [7.141, 8.64, 22.042], [5.457, 1.027, 16.839], [3.36, 1.644, 20.657], [5.888, 8.639, 20.459], [9.722, 3.394, 20.934], [0.593, -0.107, 22.41], [0.309, 5.006, 16.993], [8.609, 8.643, 20.649], [4.372, 3.56, 18.788], [9.993, -0.156, 14.92], [4.472, 6.896, 20.947], [7.304, 6.397, 17.863], [8.289, 6.892, 22.465], [3.034, 3.394, 22.469], [1.812, 6.992, 18.545], [5.846, 3.396, 22.418], [8.798, 7.895, 16.047], [8.287, 3.394, 22.461], [1.884, 8.642, 22.042], [9.962, 10.257, 18.906], [0.592, 6.894, 22.41], [4.415, 0.204, 18.934], [2.192, 8.297, 15.205], [2.383, 5.194, 18.685], [9.696, 3.366, 18.83], [0.136, 1.622, 18.333], [0.635, 5.138, 20.453], [0.333, 2.019, 16.173], [1.886, 5.141, 22.041], [7.141, 5.144, 22.042], [9.559, 6.816, 18.836], [1.9, 0.573, 18.129], [2.875, 5.114, 16.707], [9.722, -0.106, 20.936], [3.357, 8.646, 20.656], [3.033, -0.106, 22.472], [3.358, 5.145, 20.655], [0.632, 1.642, 20.455], [8.288, -0.108, 22.464], [4.473, -0.106, 20.948], [8.802, 1.139, 17.118], [7.088, 6.775, 15.797], [9.014, 8.571, 18.033], [5.442, 9.645, 17.556], [4.474, 3.396, 20.945], [1.897, 3.74, 14.152], [1.485, 3.678, 16.111], [3.513, 8.869, 17.61], [0.634, 8.639, 20.454], [8.605, 1.643, 20.648], [1.886, 1.643, 22.041], [3.032, 6.894, 22.47], [5.798, 5.129, 18.317], [7.958, 4.025, 14.027], [4.301, 4.288, 15.051], [2.581, 7.482, 13.24], [0.576, 7.487, 13.456], [1.056, 4.197, 11.608], [5.427, 5.544, 16.344], [5.655, 8.197, 16.092], [3.734, 6.225, 14.408], [3.375, 2.671, 16.158], [3.667, 7.157, 16.372], [0.408, 8.759, 17.147]]}, "run_times": ["melt and quench of 2 cells with the learned potential PET-MAD, 64 runs (155 atoms): 2,494 to 3,785 s each on 4 vCPUs (AMD EPYC, Intel Xeon).", "r²SCAN relaxation in VASP, 128 runs (155 atoms): 905 to 5,719 s each on 16 vCPUs (AMD EPYC, Intel Xeon).", "HSE06 single point in VASP, 4 runs (155 atoms): 1,157 to 1,692 s each on 16 vCPUs (AMD EPYC, Intel Xeon)."]}